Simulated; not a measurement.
{"formula": "Ba4PdSI2", "space_group": "P2/m", "property": "plasma frequency and Fermi velocity", "method": {"name": "r²SCAN+rVV10", "program": "The DFT code and BoltzTraP2 26.3.1", "known_error": "In our tests on 28 metals, its plasma frequencies missed the measured ones by 13% in the median and were mostly too high, most of all in the magnets Fe and FeSn, at 1.7 and 2.6 times the measured."}, "notes": ["BoltzTraP2 interpolated the bands from 1411 irreducible k-points. The sums over the Fermi surface are at 300 K, without spin–orbit coupling. The plasma frequency is Drude's, unscreened. All electrons are taken to have one mean free path λ, which isn't calculated. Correlations that make electrons heavier are left out.", "These are the figures of the magnetic order that is given, and can change much with that order."], "caution": "The crystal's structure or ground state is in some doubt; see the notes after the results.", "values": {"plasma_frequency_eV": 1.59, "rms_fermi_velocity_1e5_m_per_s": 2.75, "resistivity_times_mean_free_path_1e-16_ohm_m2": 58.3, "lowest_plasma_frequency_eV": 0.95, "highest_plasma_frequency_eV": 2.25, "resistivity_times_mean_free_path_along_best_axis_1e-16_ohm_m2": 31.7, "resistivity_times_mean_free_path_along_worst_axis_1e-16_ohm_m2": 128, "spin_polarisation_of_current_percent": 36}, "structure": {"cell": {"a": 8.189, "b": 4.547, "c": 8.71, "beta": 107.76}, "sites": [["Ba", "2m", 0.2675, 0, 0.7929], ["Ba", "2n", 0.2272, 0.5, 0.2], ["Pd", "1a", 0, 0, 0], ["S", "1e", 0.5, 0.5, 0], ["I", "1f", 0, 0.5, 0.5], ["I", "1g", 0.5, 0, 0.5]], "relaxed_in": "r²SCAN+rVV10", "starting_structure": "a calculated one from the Alexandria database"}, "ground_state": {"method": "r²SCAN+rVV10", "program": "dft", "energy_above_hull_meV_per_atom": 29, "magnetic_order": "ferromagnetic", "kind_of_order_is_decided_in_this_method": false}, "notes_on_the_results": {"notes": ["The plasma frequency is 2.25 eV along b, 1.27 at 3° from [101] and 0.95 at 7° from [10−1], with a root mean square of 1.59.", "The resistivity times λ is 31.7 × 10⁻¹⁶ Ω m² along b, 82.3 along [101] and 128 at 4° from [10−1], with a harmonic mean of 58.3.", "The mean plasma frequency is 1.31 eV for the majority spin and 0.90 eV for the minority spin, which add in squares. In these sums the two spins have 0.36 and 0.13 states per eV and atom, with root-mean-square velocities of 2.65 and 3.03 × 10⁵ m/s. With one relaxation time, the current's spin polarisation is 36%, in favour of the majority spin.", "The remaining notes are on the crystal's structure and ground state.", "The magnetic order is undecided, since the lowest states are too close to rank with confidence. DFT often gives a metal weak moments that the real one lacks, so this one's may not be real."]}, "run_times": {"this_property": ["r²SCAN+rVV10 single point with band energies, 8 runs (8 atoms, 288 k-points, spin-polarised): from 23 s (bands at 75 k-points) to 88 s (bands at 706 k-points) on 16 vCPUs, summing to 7.2 min.", "BoltzTraP2, band interpolation and Boltzmann transport, 4 runs (8 atoms, 7 bands): from 3 s (490 irreducible k-points) to 8 s (1,411 irreducible k-points) on 4 vCPUs (AMD EPYC), summing to 19 s.", "Together these used 1.9 vCPU-hours."]}}